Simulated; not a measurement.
{"material": "amorphous ZnZrO₃ on 4H-SiC", "family": "amorphous insulators on GaN and silicon carbide", "design": {"channel": "4H-SiC", "host": "Zr", "guest": "Zn", "share": 0.5, "nitrogen": 0}, "what": "band alignment of amorphous ZnZrO₃ on 4H-SiC(0001)", "method": "The line-up is the mean of 10 stacks in r²SCAN, and the insulator's edges are the median of 6 vibrating cells in dielectric-dependent PBE0. All were quenched with the learned potential PET-MAD. The channel's edges are HSE06's, with spin–orbit coupling. The code is our DFT code, but for the channel's lattice and spin–orbit shift and the permittivity, which are VASP's. The interfaces are abrupt, with no interlayer. A stack has a gap if r²SCAN gives it over 0.3 eV at its one k-point. The others are averaged in, and the barriers are unsound if they are the majority. The optical permittivity is from r²SCAN in VASP.", "check_against_measurements": {"summary": "Barriers for holes were compared with 18 photoemission values from three groups, mostly of simple oxides on GaN. A change of insulator within one group's values was 0.63 eV off, against 1.03 eV for predicting no change, but among the metal oxides alone it was hardly better than predicting no change. Barriers for electrons failed the same check (1.6 eV off, no better than no change), and oxynitrides, the interface's own dipole and the other properties are unchecked.", "properties": {"barrier for holes": {"bar": "missed, with an error in a change of 0.63 eV, where 0.5 was allowed and predicting no change gives 1.03", "least_change_taken_as_resolved": "0.65 eV"}}, "failed": {"barrier for electrons": "an error in a change of 1.63 eV, against a bar of 0.50 and 1.60 for predicting no change"}}, "known_limit": "Against 12 measured cases on GaN and SiC, ten of this method's conduction edges were within about 0.8 eV, as often high as low. MgO's was about 3 eV too low, and that of an oxide of Al and Ti 1.5 eV too high. So a change in the barrier for electrons between insulators was no better than predicting none.", "caveats": ["By our own rule, a cell is partly crystallised if its cations' strongest Bragg peak is over half a perfect crystal's. Glassy ones have 0.15 to 0.4 of it, and some lie between.", "The hybrid's gaps of these glasses can miss those of real films by about 2 eV either way. Silica's is 9.9 eV against a measured 8.9 (Afanas'ev and Stesmans, 2000), and MgO's barriers on GaN are 2.3 eV for holes and 0.1 for electrons, against a measured 1.2 and 2.8 (Supardan and colleagues, 2019)."], "percent_of_stacks_with_a_gap": 80.0, "channel_gap_ev": 3.137, "values": {"electron_barrier_ev": 0.123, "hole_barrier_ev": 1.808, "insulator_gap_ev": 5.068, "density_g_cm3": 5.281, "optical_permittivity": 4.178}, "standard_errors_of_sampling": {"electron_barrier_ev": 0.092, "hole_barrier_ev": 0.094, "insulator_gap_ev": 0.044, "density_g_cm3": 0.055, "optical_permittivity": 0.042}, "partly_crystallised_but_counted_with_the_rest": {"stacks": "0 of 10", "cells_of_the_glass": "0 of 6"}, "definitions": "The barrier for holes is the channel's valence edge less the insulator's, and that for electrons is the insulator's conduction edge less the channel's. By our own rule, the glass's valence edge passes over one filled level for every 20 anions, which in oxides usually puts it 0.2 to 0.7 eV under the highest, and with nitrogen can put it further. Its conduction edge passes over up to as many empty levels that are spread over fewer than ten atoms.", "run_times": ["r²SCAN and HSE06 on the channel's crystal in our DFT code (8 atoms): 8 s on 16 vCPUs (Intel Xeon).", "melt, quench and vibrations of the glass with PET-MAD, 6 runs (115 atoms): 921 to 3,405 s each on 4 vCPUs (AMD EPYC, Intel Xeon).", "r²SCAN relaxation of the glass in our DFT code, 6 runs (115 atoms): 281 to 724 s each on 16 vCPUs (Intel Xeon).", "levels of the glass in our DFT code, once with HSE06 and twice with dielectric-dependent PBE0, 6 runs (115 atoms): 456 to 703 s each on 16 vCPUs (Intel Xeon).", "melt and quench of the insulator on the channel with PET-MAD, 10 runs (285 atoms): 1,230 to 1,763 s each on 16 vCPUs (AMD EPYC).", "r²SCAN relaxation of the stack in our DFT code, 10 runs (381 atoms): 148 to 641 s each on 16 vCPUs (AMD EPYC, Intel Xeon)."]}